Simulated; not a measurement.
{"formula": "ScNbFe4", "space_group": "F-43m", "property": "Bader charges", "method": {"name": "r²SCAN, with Bader's analysis of the density", "program": "our DFT code", "known_error": "In our tests on over 100 crystals, our DFT code's and VASP's mean charges of an element differed by 0.01 e in the median, and by about 0.3 e at most, in perchlorates, where our DFT code's match a calculation with all the electrons."}, "notes": ["A Bader charge is not an oxidation state: in a salt it's usually smaller, and in an alloy it also counts how the atoms share the space.", "Our own script averages the atoms' charges, and gives any maximum of the density on a bond between two like atoms of a non-metal or metalloid to those atoms.", "Electrons between the atoms, as in an electride, count as an atom's unless the density has a maximum there.", "The remaining notes are on the crystal's structure and ground state.", "r²SCAN puts the magnetic metals Cr, Fe and Co too low in energy beside many of their compounds, so one that has been made can seem unstable, most of all where that element is among its competing phases.", "r²SCAN can give a metal moments that are too large, or that the real one lacks, and can choose the wrong order."], "structure": {"cell": {"a": 6.966}, "sites": [["Sc", "4a", 0, 0, 0], ["Nb", "4c", 0.25, 0.25, 0.25], ["Fe", "16e", 0.6251, 0.6251, 0.6251]], "relaxed_in": "r²SCAN", "starting_structure": "a calculated one from the Open Quantum Materials Database"}, "values": {"mean_charges_e": {"Sc": 1.49, "Nb": 0.72, "Fe": -0.55}, "mean_basin_volumes_Å3": {"Sc": 10.3, "Nb": 16.6, "Fe": 14.4}}, "ground_state": {"method": "r²SCAN", "program": "our DFT code", "energy_above_hull_meV_per_atom": 7, "magnetic_order": "ferrimagnetic"}, "run_times": {"this_property": ["Our DFT code, r²SCAN single point with Bader charges (6 atoms, 1,024 k-points, spin-polarised): 38 s on 4 vCPUs (AMD EPYC)."]}}